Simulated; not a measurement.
{"material": "amorphous SiO₂/largely crystalline HfO₂ with an oxide layer of Nd, at 3.6×10¹⁴ cations/cm²", "family": "thinner and thicker dipole layers between amorphous silica and largely crystalline hafnia", "design": {"dopant": "Nd", "codopant": null, "share": 50, "cations": 4}, "added_cations_1e14_per_cm2": {"Nd": 3.63}, "method": "Learned potentials made this structure. NEP89 quenched the two films, and PET-MAD relaxed them, and then, with every mass set to 25 u, melted the middle of the stack at 5000 K, held it at 3200 K for 4.5 ps, cooled it to 1400 K in 9 ps and then to 100 K, and relaxed it. r²SCAN in our DFT code at 500 eV (PAW, Γ point, dipole correction) then relaxed it for up to 12 steps, towards 0.12 eV/Å. Atoms tagged 0 stayed where the potentials put them, and those tagged 2 moved as one body. The undoped stacks' and crystalline oxides' values were calculated beforehand in our DFT code, with the same PAW files. A threshold shift is the vacuum step of a blank, which is the same stack with a layer of HfO₂, less this stack's. The learned potential is poor for open 4f shells, so it melted La in place of Nd, and only the DFT relaxation tells the two apart. There Nd is trivalent, with its 4f electrons held in the core, so their levels are left out of the gap. The blank's layer has as many cations as this one. What HSE06 adds to the blank is taken from a blank with eight. No cell was tested for whether bonds still join the silica to the hafnia.", "check_against_measurements": "At this dose the method failed its check. With La, Al and Y, mean shifts from the blank were 0.165 V off, where predicting no shift gives 0.166, though the three came out in the measured order. From the stack with no layer, which wasn't the check's zero, they were 0.05 V off. The measured values were interpolated or scaled from other doses, and the other elements and quantities are unchecked at this one. No measured shift was compared for Nd.", "limits": "There is no silicon channel, gate metal or fixed charge, and the layer was put at the interface by hand. The potentials have no explicit long-range electrostatics. PET-MAD's energies favour large dipoles more than r²SCAN's do, so it probably exaggerates differences between layers. The slab's free faces can set its gap. The melt's height is fixed by an assumed volume for each oxide, which the added thickness mostly repeats.", "note": "This is one small glass. Its step scatters from glass to glass by 0.6 to 1.2 V, depending on the layer, so only the mean of many is a prediction. A state's shares are as our DFT code divides it among the atoms, and another division would give other shares.", "caution": "Some of these results are doubtful; see the notes after them.", "zero_of_the_shifts": "The blank only adds HfO₂ to HfO₂, which should shift nothing, yet its vacuum step lies 0.21 ± 0.05 V from that of the stack with no layer, for an unknown cause. So the zero of these shifts is unsure by about that much, and those from the blank were mostly more negative than the measured ones.", "threshold_shift_of_all_cells_V": {"mean": -0.3, "standard_error": 0.073, "cells": 127, "mean_from_the_stack_with_no_layer": -0.086}, "r2SCAN": {"vacuum_step_hafnia_less_silica_eV": -1.464, "slab_gap_eV": 4.259, "highest_filled_state_shares": {"Si": 0.01, "O": 0.95, "Hf": 0.03, "Nd": 0.01}, "lowest_empty_state_shares": {"Si": 0.0, "O": 0.39, "Hf": 0.61, "Nd": 0.0}, "threshold_shift_V": 0.063, "largest_force_left_eV_per_angstrom": 0.079, "dopants": {"Nd": {"effective_coordination_number": 5.56, "oxygen_bond_angstrom": 2.415, "share_of_its_oxygens_on_Si": 0.71, "share_of_its_oxygens_on_Hf": 0.57}}, "Si_O_Si_bridges": 40, "oxygens_on_one_Si": 16, "O_O_bonds": 0}, "structure_from_the_learned_potentials": {"cell_angstrom": [10.5, 10.5, 28.0], "elements": "Si O O Si Si Si Si O O Si Si O Si O O O O O O Si O O Si O O O O Si O Si O Si O O O O O O Si O O O Si O Si O Si Si O Si O Si Si O O Si O O O O O O O Si O Si O O O O O O O O O Hf Hf Hf O O O Hf O Hf O Hf O Hf Hf Hf O O O Hf O O Hf Hf O O Hf Hf O O O Hf O O Hf O O Hf O O O O O Hf Hf O O Hf O O Hf O O Hf Hf O O O O O O O O O O O Hf O O O O O Nd Nd O O O Nd Nd O", "tags": "0001100000110101011101100110010111110111010011111000110111100100101010101212122222122221221121121121212111221112112121221122122221112112112111221111111111", "positions_angstrom": [[0.76, 0.581, 5.936], [4.452, 4.374, 8.102], [8.65, 3.185, 6.825], [6.535, 7.433, 12.706], [8.797, 4.461, 10.466], [4.683, 7.5, 6.635], [5.706, 1.906, 6.028], [0.191, 9.733, 6.643], [2.17, 0.05, 5.284], [8.631, 1.666, 6.236], [6.388, 5.891, 10.297], [4.828, 6.221, 9.984], [9.533, 9.768, 7.785], [5.485, 10.273, 17.072], [4.379, 6.017, 6.023], [9.268, 3.476, 11.629], [1.183, 1.844, 6.861], [3.124, 8.307, 10.506], [9.034, 5.973, 11.041], [0.833, 0.763, 12.184], [5.341, 3.475, 5.764], [5.666, 10.17, 9.472], [1.686, 3.466, 16.001], [3.704, 10.429, 7.539], [3.813, 7.754, 7.991], [4.004, 9.694, 12.691], [10.37, 6.183, 13.336], [9.352, 4.511, 7.429], [2.787, 3.875, 6.125], [2.825, 8.75, 12.086], [4.206, 8.718, 5.645], [7.291, 3.314, 15.538], [10.332, 9.748, 9.19], [4.183, 2.144, 12.33], [5.748, 7.344, 14.082], [8.032, 9.522, 10.351], [7.197, 1.58, 5.486], [6.023, 8.452, 11.538], [3.169, 4.429, 9.171], [3.122, 3.387, 16.91], [8.646, 0.603, 7.478], [3.472, 3.836, 10.668], [1.56, 3.396, 7.073], [2.054, 3.38, 8.618], [3.566, 7.146, 9.479], [1.753, 1.815, 11.331], [9.49, 6.959, 12.239], [3.288, 2.218, 10.988], [9.546, 8.975, 14.902], [7.62, 7.162, 7.784], [9.89, 1.242, 5.243], [4.726, 0.668, 8.569], [6.52, 9.838, 10.827], [6.312, 9.94, 14.527], [8.622, 8.436, 7.781], [9.617, 9.507, 10.608], [7.154, 6.926, 9.312], [3.855, 1.437, 9.702], [1.599, 9.836, 12.195], [9.582, 4.357, 9.025], [0.354, 4.46, 6.794], [10.14, 8.218, 11.42], [4.675, 0.869, 5.309], [4.265, 4.461, 6.478], [9.88, 0.332, 11.508], [3.661, 10.243, 5.913], [2.502, 5.911, 9.288], [8.454, 5.859, 7.2], [6.237, 3.354, 16.895], [5.608, 1.663, 7.646], [0.221, 1.408, 13.52], [6.298, 7.531, 6.897], [0.714, 4.785, 16.269], [6.505, 1.613, 22.755], [8.232, 10.102, 17.353], [5.067, 1.612, 21.229], [4.387, 1.546, 17.061], [10.322, 5.107, 21.225], [6.179, 10.361, 20.942], [8.95, 5.106, 22.693], [3.653, 6.867, 20.75], [10.317, 1.611, 21.226], [5.61, 6.852, 17.01], [5.064, 8.613, 21.235], [3.651, 10.365, 20.747], [7.652, 10.36, 22.327], [8.911, 3.352, 20.742], [1.361, 6.777, 18.77], [7.655, 6.859, 22.327], [7.655, 3.356, 22.325], [5.431, 5.071, 19.018], [8.973, 3.384, 17.715], [3.693, 8.617, 22.707], [9.565, 8.704, 16.777], [5.47, 1.699, 18.975], [8.905, 6.862, 20.742], [1.394, 10.5, 18.785], [6.687, 10.457, 18.655], [1.253, 8.612, 22.754], [7.944, 5.193, 18.844], [2.402, 6.862, 22.332], [7.189, 3.332, 18.879], [6.188, 3.36, 20.934], [7.979, 1.519, 18.848], [2.943, 6.228, 17.799], [9.42, 5.306, 17.289], [0.938, 3.359, 20.934], [6.51, 5.108, 22.755], [9.521, 1.485, 17.336], [2.602, 7.404, 12.906], [6.322, 5.975, 11.957], [2.404, 3.359, 22.328], [4.284, 1.418, 15.116], [0.116, 5.311, 19.039], [0.931, 6.861, 20.941], [0.383, 7.134, 17.022], [0.929, 10.362, 20.941], [6.727, 6.778, 18.678], [2.4, 10.363, 22.331], [8.945, 8.611, 22.697], [3.436, 8.469, 15.618], [5.3, 8.511, 15.71], [3.695, 1.612, 22.703], [3.66, 3.358, 20.746], [4.375, 5.126, 17.167], [6.18, 6.862, 20.943], [1.258, 5.109, 22.754], [10.316, 8.612, 21.227], [5.071, 5.109, 21.23], [6.343, 3.288, 14.226], [8.322, 4.602, 15.535], [0.317, 10.256, 17.143], [8.901, 10.362, 20.74], [2.024, 3.738, 14.407], [2.965, 0.597, 17.887], [6.505, 8.611, 22.757], [0.161, 1.489, 19.094], [3.994, 5.453, 15.26], [1.252, 1.615, 22.756], [0.66, 8.621, 19.189], [5.038, 0.608, 13.461], [8.302, 7.173, 17.391], [3.699, 5.11, 22.699], [8.945, 1.606, 22.7], [6.071, 8.61, 19.217], [6.575, 0.472, 11.99], [8.514, 0.106, 13.806], [10.135, 3.755, 13.744], [8.255, 1.949, 15.524], [7.15, 4.462, 10.099], [8.134, 7.66, 12.895], [1.938, 6.826, 14.983], [4.494, 4.368, 13.385], [0.651, 2.265, 16.296]]}, "structure_after_r2SCAN": {"cell_angstrom": [10.5, 10.5, 28.0], "elements": "Si O O Si Si Si Si O O Si Si O Si O O O O O O Si O O Si O O O O Si O Si O Si O O O O O O Si O O O Si O Si O Si Si O Si O Si Si O O Si O O O O O O O Si O Si O O O O O O O O O Hf Hf Hf O O O Hf O Hf O Hf O Hf Hf Hf O O O Hf O O Hf Hf O O Hf Hf O O O Hf O O Hf O O Hf O O O O O Hf Hf O O Hf O O Hf O O Hf Hf O O O O O O O O O O O Hf O O O O O Nd Nd O O O Nd Nd O", "tags": "0001100000110101011101100110010111110111010011111000110111100100101010101212122222122221221121121121212111221112112121221122122221112112112111221111111111", "positions_angstrom": [[0.76, 0.581, 5.936], [4.452, 4.374, 8.102], [8.65, 3.185, 6.825], [6.738, 7.566, 12.664], [8.831, 4.46, 10.489], [4.683, 7.5, 6.635], [5.706, 1.906, 6.028], [0.191, 9.733, 6.643], [2.17, 0.05, 5.284], [8.631, 1.666, 6.236], [6.411, 5.945, 10.313], [4.841, 6.266, 10.011], [9.533, 9.768, 7.785], [5.777, 10.679, 16.839], [4.379, 6.017, 6.023], [9.287, 3.468, 11.66], [1.183, 1.844, 6.861], [3.135, 8.422, 10.396], [9.163, 5.96, 11.023], [0.972, 0.776, 12.221], [5.341, 3.475, 5.764], [5.712, 10.188, 9.432], [2.006, 3.814, 15.748], [3.704, 10.429, 7.539], [3.813, 7.754, 7.991], [4.137, 9.898, 12.424], [10.662, 6.304, 13.212], [9.352, 4.511, 7.429], [2.787, 3.875, 6.125], [2.98, 8.843, 11.99], [4.206, 8.718, 5.645], [7.54, 3.761, 15.221], [10.417, 9.815, 9.134], [4.371, 2.328, 12.205], [6.024, 7.654, 14.062], [8.158, 9.632, 10.285], [7.197, 1.58, 5.486], [6.206, 8.583, 11.513], [3.15, 4.465, 9.139], [3.399, 3.736, 16.68], [8.646, 0.603, 7.478], [3.454, 3.914, 10.642], [1.56, 3.396, 7.073], [2.054, 3.38, 8.618], [3.572, 7.176, 9.474], [1.892, 1.792, 11.341], [9.685, 7.002, 12.143], [3.372, 2.292, 10.947], [9.618, 9.429, 14.541], [7.62, 7.162, 7.784], [9.89, 1.242, 5.243], [4.726, 0.668, 8.569], [6.644, 9.946, 10.746], [6.516, 10.282, 14.354], [8.622, 8.436, 7.781], [9.738, 9.553, 10.559], [7.184, 6.954, 9.321], [3.892, 1.482, 9.675], [1.69, 9.823, 12.315], [9.582, 4.357, 9.025], [0.354, 4.46, 6.794], [10.3, 8.221, 11.246], [4.675, 0.869, 5.309], [4.265, 4.461, 6.478], [10.035, 0.349, 11.497], [3.661, 10.243, 5.913], [2.502, 5.948, 9.28], [8.454, 5.859, 7.2], [6.543, 3.807, 16.604], [5.608, 1.663, 7.646], [0.352, 1.557, 13.468], [6.298, 7.531, 6.897], [1.052, 5.153, 15.987], [6.84, 2.035, 22.427], [8.53, 10.515, 17.06], [5.402, 2.034, 20.901], [4.668, 1.926, 16.809], [10.657, 5.53, 20.897], [6.514, 10.783, 20.614], [9.284, 5.528, 22.365], [3.988, 7.29, 20.422], [10.652, 2.034, 20.898], [5.886, 7.208, 16.8], [5.399, 9.036, 20.907], [3.986, 10.788, 20.419], [7.987, 10.783, 21.999], [9.246, 3.774, 20.414], [1.653, 7.197, 18.423], [7.99, 7.282, 21.999], [7.99, 3.779, 21.997], [5.784, 5.453, 18.744], [9.279, 3.797, 17.386], [4.028, 9.04, 22.379], [9.823, 9.119, 16.376], [5.78, 2.126, 18.679], [9.24, 7.284, 20.415], [1.648, 10.892, 18.433], [7.012, 10.883, 18.374], [1.588, 9.035, 22.426], [8.297, 5.608, 18.536], [2.737, 7.284, 22.004], [7.51, 3.767, 18.576], [6.523, 3.782, 20.606], [8.289, 1.949, 18.55], [3.222, 6.574, 17.476], [9.719, 5.714, 16.961], [1.273, 3.782, 20.606], [6.845, 5.53, 22.427], [9.792, 1.885, 17.028], [2.983, 7.451, 12.76], [6.366, 6.107, 11.965], [2.739, 3.782, 22.0], [4.515, 1.767, 14.878], [0.432, 5.736, 18.711], [1.266, 7.284, 20.613], [0.684, 7.555, 16.663], [1.264, 10.785, 20.613], [7.07, 7.178, 18.4], [2.735, 10.785, 22.003], [9.28, 9.034, 22.37], [3.696, 8.827, 15.426], [5.554, 8.879, 15.582], [4.03, 2.035, 22.375], [3.995, 3.781, 20.418], [4.703, 5.483, 16.896], [6.515, 7.285, 20.616], [1.593, 5.532, 22.426], [10.651, 9.035, 20.899], [5.406, 5.532, 20.902], [6.551, 3.711, 13.962], [8.632, 5.0, 15.21], [0.586, 10.661, 16.792], [9.236, 10.785, 20.412], [2.334, 4.023, 14.143], [3.256, 0.957, 17.605], [6.84, 9.033, 22.429], [0.461, 1.906, 18.76], [4.262, 5.74, 15.02], [1.588, 2.038, 22.428], [0.929, 9.028, 18.86], [5.157, 0.774, 13.275], [8.604, 7.586, 17.074], [4.034, 5.533, 22.371], [9.28, 2.029, 22.372], [6.43, 9.021, 18.9], [6.708, 0.671, 11.821], [8.579, 0.608, 13.532], [10.409, 3.936, 13.651], [8.528, 2.401, 15.185], [7.169, 4.509, 10.164], [8.34, 7.669, 12.803], [2.289, 7.046, 14.838], [4.602, 4.538, 13.153], [0.912, 2.658, 15.971]]}, "notes_on_the_results": {"known_limit": "Where our DFT code holds a lanthanide's 4f shell in the core, it uses pslibrary's PAW files with an added f projector. That projector was set by agreement with VASP, so a repeat in VASP isn't wholly independent. "}, "run_times": ["melt and quench of 2 cells with the learned potential PET-MAD, 64 runs (154 atoms): 2,499 to 5,071 s each on 4 vCPUs (AMD EPYC, Intel Xeon).", "r²SCAN relaxation in our DFT code, 127 runs (154 atoms): 107 to 627 s each on 16 vCPUs (AMD EPYC, Intel Xeon).", "HSE06 single point in our DFT code, 4 runs (154 atoms): 523 to 857 s each on 16 vCPUs (AMD EPYC, Intel Xeon)."]}